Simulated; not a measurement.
{"series": "Ions by the loss of H from SbH2X, in the gas", "what_changes": "the ligand X", "about": "These values are gathered from the members' own records, and the series may have further members that aren't given here. A pair of members is compared in the methods that have both. The methods disagree on it if two put it in opposite orders, each by more than any stated margin, and it's otherwise too close to tell if one is within that margin. Signs are counted likewise. A percentage is null where the mean size is within the margin. Agreement between methods doesn't show that they're right.", "quantities": [{"quantity": "the threshold at 0 K of dissociative attachment, with the electron on what is lost, in eV", "methods_and_checks": ["A threshold is the least energy that an electron has to bring for the parts at rest, with no barrier or resonance calculated, and a negative one means that the step gives out energy. Single points in PySCF, in a triple-zeta basis with diffuse functions (quadruple zeta for CCSD(T)), on ωB97X-D3(BJ) structures, with a shared spin–orbit shift and, unless the value is vertical, zero-point energy. A member may never have been made. Each ion has the lowest form that any start reached. Other isomers weren't searched for, and may lie lower. Thresholds of attachment aren't checked against measurements."], "members": [{"member": "e⁻ + SbH3 → SbH2 + H⁻ (X = H)", "ωB97M-V": 2.01, "PBE0-D3(BJ)": 2.13, "r²SCAN-D4": 2.05, "B2GP-PLYP-D3(BJ)": 2.19, "CCSD(T)": 2.05}, {"member": "e⁻ + SbH2Me → SbHMe + H⁻ (X = Me)", "ωB97M-V": 2.02, "PBE0-D3(BJ)": 2.13, "r²SCAN-D4": 2.05, "B2GP-PLYP-D3(BJ)": 2.2, "CCSD(T)": 2.07}, {"member": "e⁻ + SbH2Et → SbHEt + H⁻ (X = Et)", "ωB97M-V": 2.04, "PBE0-D3(BJ)": 2.14, "r²SCAN-D4": 2.06, "B2GP-PLYP-D3(BJ)": 2.22, "CCSD(T)": 2.08}, {"member": "e⁻ + SbH2(iPr) → SbH(iPr) + H⁻ (X = iPr, isopropyl)", "ωB97M-V": 2.02, "PBE0-D3(BJ)": 2.13, "r²SCAN-D4": 2.05, "B2GP-PLYP-D3(BJ)": 2.2, "CCSD(T)": 2.07}, {"member": "e⁻ + SbH2(tBu) → SbH(tBu) + H⁻ (X = tBu, tert-butyl)", "ωB97M-V": 2.04, "PBE0-D3(BJ)": 2.14, "r²SCAN-D4": 2.06, "B2GP-PLYP-D3(BJ)": 2.22, "CCSD(T)": 2.08}, {"member": "e⁻ + SbH2(vinyl) → SbH(vinyl) + H⁻ (X = vinyl, vinyl)", "ωB97M-V": 1.95, "PBE0-D3(BJ)": 2.04, "r²SCAN-D4": 1.93, "B2GP-PLYP-D3(BJ)": 2.14, "CCSD(T)": 2.0}, {"member": "e⁻ + SbH2Ph → SbHPh + H⁻ (X = Ph)", "ωB97M-V": 1.94, "PBE0-D3(BJ)": 2.03, "r²SCAN-D4": 1.94, "B2GP-PLYP-D3(BJ)": 2.15, "CCSD(T)": 1.99}, {"member": "e⁻ + SbH2(SiH3) → SbH(SiH3) + H⁻ (X = SiH3, silyl)", "ωB97M-V": 1.99, "PBE0-D3(BJ)": 2.11, "r²SCAN-D4": 2.02, "B2GP-PLYP-D3(BJ)": 2.17, "CCSD(T)": 2.04}, {"member": "e⁻ + SbH2(SiMe3) → SbH(SiMe3) + H⁻ (X = SiMe3, trimethylsilyl)", "ωB97M-V": 2.01, "PBE0-D3(BJ)": 2.12, "r²SCAN-D4": 2.04, "B2GP-PLYP-D3(BJ)": 2.19, "CCSD(T)": 2.05}, {"member": "e⁻ + SbH2F → SbHF + H⁻ (X = F)", "ωB97M-V": 1.95, "PBE0-D3(BJ)": 2.07, "r²SCAN-D4": 1.99, "B2GP-PLYP-D3(BJ)": 2.14, "CCSD(T)": 2.02}, {"member": "e⁻ + SbH2Cl → SbHCl + H⁻ (X = Cl)", "ωB97M-V": 1.91, "PBE0-D3(BJ)": 2.02, "r²SCAN-D4": 1.94, "B2GP-PLYP-D3(BJ)": 2.1, "CCSD(T)": 1.97}, {"member": "e⁻ + SbH2Br → SbHBr + H⁻ (X = Br)", "ωB97M-V": 1.9, "PBE0-D3(BJ)": 2.01, "r²SCAN-D4": 1.92, "B2GP-PLYP-D3(BJ)": 2.08, "CCSD(T)": 1.96}, {"member": "e⁻ + SbH2I → SbHI + H⁻ (X = I)", "ωB97M-V": 1.88, "PBE0-D3(BJ)": 1.99, "r²SCAN-D4": 1.9, "B2GP-PLYP-D3(BJ)": 2.06, "CCSD(T)": 1.94}, {"member": "e⁻ + SbH2(NCO) → SbH(NCO) + H⁻ (X = NCO, isocyanato)", "ωB97M-V": 1.92, "PBE0-D3(BJ)": 2.02, "r²SCAN-D4": 1.94, "B2GP-PLYP-D3(BJ)": 2.11, "CCSD(T)": 1.99}, {"member": "e⁻ + SbH2(NH2) → SbH(NH2) + H⁻ (X = NH2, amido)", "ωB97M-V": 1.91, "PBE0-D3(BJ)": 2.01, "r²SCAN-D4": 1.92, "B2GP-PLYP-D3(BJ)": 2.09, "CCSD(T)": 1.98}, {"member": "e⁻ + SbH2(NHMe) → SbH(NHMe) + H⁻ (X = NHMe, methylamido)", "ωB97M-V": 1.92, "PBE0-D3(BJ)": 2.01, "r²SCAN-D4": 1.91, "B2GP-PLYP-D3(BJ)": 2.1, "CCSD(T)": 1.99}, {"member": "e⁻ + SbH2(NHtBu) → SbH(NHtBu) + H⁻ (X = NHtBu, tert-butylamido)", "ωB97M-V": 1.88, "PBE0-D3(BJ)": 1.97, "r²SCAN-D4": 1.87, "B2GP-PLYP-D3(BJ)": 2.05, "CCSD(T)": 1.95}, {"member": "e⁻ + SbH2(NMe2) → SbH(NMe2) + H⁻ (X = NMe2, dimethylamido)", "ωB97M-V": 1.88, "PBE0-D3(BJ)": 1.95, "r²SCAN-D4": 1.86, "B2GP-PLYP-D3(BJ)": 2.04, "CCSD(T)": 1.94}, {"member": "e⁻ + SbH2(NEtMe) → SbH(NEtMe) + H⁻ (X = NEtMe, ethylmethylamido)", "ωB97M-V": 1.87, "PBE0-D3(BJ)": 1.95, "r²SCAN-D4": 1.85, "B2GP-PLYP-D3(BJ)": 2.04, "CCSD(T)": 1.92}, {"member": "e⁻ + SbH2(NEt2) → SbH(NEt2) + H⁻ (X = NEt2, diethylamido)", "ωB97M-V": 1.85, "PBE0-D3(BJ)": 1.93, "r²SCAN-D4": 1.83, "B2GP-PLYP-D3(BJ)": 2.01, "CCSD(T)": 1.9}, {"member": "e⁻ + SbH2(NiPr2) → SbH(NiPr2) + H⁻ (X = NiPr2, diisopropylamido)", "ωB97M-V": 1.83, "PBE0-D3(BJ)": 1.9, "r²SCAN-D4": 1.8, "B2GP-PLYP-D3(BJ)": 1.99, "CCSD(T)": 1.87}, {"member": "e⁻ + SbH2(OMe) → SbH(OMe) + H⁻ (X = OMe, methoxo)", "ωB97M-V": 1.96, "PBE0-D3(BJ)": 2.06, "r²SCAN-D4": 1.98, "B2GP-PLYP-D3(BJ)": 2.15, "CCSD(T)": 2.03}, {"member": "e⁻ + SbH2(OEt) → SbH(OEt) + H⁻ (X = OEt, ethoxo)", "ωB97M-V": 1.97, "PBE0-D3(BJ)": 2.07, "r²SCAN-D4": 1.99, "B2GP-PLYP-D3(BJ)": 2.16, "CCSD(T)": 2.04}, {"member": "e⁻ + SbH2(OiPr) → SbH(OiPr) + H⁻ (X = OiPr, isopropoxo)", "ωB97M-V": 1.93, "PBE0-D3(BJ)": 2.03, "r²SCAN-D4": 1.94, "B2GP-PLYP-D3(BJ)": 2.12, "CCSD(T)": 2.0}, {"member": "e⁻ + SbH2(OtBu) → SbH(OtBu) + H⁻ (X = OtBu, tert-butoxo)", "ωB97M-V": 1.92, "PBE0-D3(BJ)": 2.02, "r²SCAN-D4": 1.92, "B2GP-PLYP-D3(BJ)": 2.1, "CCSD(T)": 1.99}, {"member": "e⁻ + SbH2(OSiMe3) → SbH(OSiMe3) + H⁻ (X = OSiMe3, trimethylsiloxo)", "ωB97M-V": 1.93, "PBE0-D3(BJ)": 2.03, "r²SCAN-D4": 1.95, "B2GP-PLYP-D3(BJ)": 2.11, "CCSD(T)": 1.99}, {"member": "e⁻ + SbH2(SH) → SbH(SH) + H⁻ (X = SH, sulfanyl)", "ωB97M-V": 1.88, "PBE0-D3(BJ)": 1.98, "r²SCAN-D4": 1.89, "B2GP-PLYP-D3(BJ)": 2.06, "CCSD(T)": 1.94}, {"member": "e⁻ + SbH2(SMe) → SbH(SMe) + H⁻ (X = SMe, methanethiolato)", "ωB97M-V": 1.89, "PBE0-D3(BJ)": 1.97, "r²SCAN-D4": 1.88, "B2GP-PLYP-D3(BJ)": 2.06, "CCSD(T)": 1.93}], "agreement": {"margin": 0.05, "all methods": {"on_each_member's_sign": {"agree": 28, "disagree": 0}, "on_each_pair's_order": {"agree": 164, "disagree": 0, "too_close_to_tell": 214}}, "PBE0-D3(BJ) against ωB97M-V": {"on_each_member's_sign": {"agree": 28, "disagree": 0}, "on_each_pair's_order": {"agree": 191, "disagree": 0, "too_close_to_tell": 187}, "mean_difference": 0.0986, "mean_absolute_difference_as_percent_of_the_mean_size": 5.1, "mean_absolute_difference_in_changes_between_members_as_percent_of_their_mean_size": 22.8}, "r²SCAN-D4 against ωB97M-V": {"on_each_member's_sign": {"agree": 28, "disagree": 0}, "on_each_pair's_order": {"agree": 190, "disagree": 0, "too_close_to_tell": 188}, "mean_difference": 0.01, "mean_absolute_difference_as_percent_of_the_mean_size": 1.0, "mean_absolute_difference_in_changes_between_members_as_percent_of_their_mean_size": 34.2}, "B2GP-PLYP-D3(BJ) against ωB97M-V": {"on_each_member's_sign": {"agree": 28, "disagree": 0}, "on_each_pair's_order": {"agree": 186, "disagree": 0, "too_close_to_tell": 192}, "mean_difference": 0.18, "mean_absolute_difference_as_percent_of_the_mean_size": 9.3, "mean_absolute_difference_in_changes_between_members_as_percent_of_their_mean_size": 16.4}, "CCSD(T) against ωB97M-V": {"on_each_member's_sign": {"agree": 28, "disagree": 0}, "on_each_pair's_order": {"agree": 173, "disagree": 0, "too_close_to_tell": 205}, "mean_difference": 0.0564, "mean_absolute_difference_as_percent_of_the_mean_size": 2.9, "mean_absolute_difference_in_changes_between_members_as_percent_of_their_mean_size": 19.4}}}, {"quantity": "the threshold at 0 K of dissociative ionisation, in eV", "methods_and_checks": ["A threshold is the least energy that an electron has to bring for the parts at rest, with no barrier or resonance calculated, and a negative one means that the step gives out energy. Single points in PySCF, in a triple-zeta basis with diffuse functions (quadruple zeta for CCSD(T)), on ωB97X-D3(BJ) structures, with a shared spin–orbit shift and, unless the value is vertical, zero-point energy. A member may never have been made. Each ion has the lowest form that any start reached. Other isomers weren't searched for, and may lie lower. The check that follows covers only the members that are marked as within it. On 16 measured thresholds of dissociative ionisation (of halomethanes, three hydrides and three carbonyls), ωB97M-V is off by a mean of 0.25 eV (2.1%), which passes the limit of 3% that was set beforehand, as do its trends."], "members": [{"member": "e⁻ + SbH3 → SbH2⁺ + H + 2 e⁻ (X = H)", "ωB97M-V": 11.41, "PBE0-D3(BJ)": 11.45, "r²SCAN-D4": 11.6, "B2GP-PLYP-D3(BJ)": 11.31, "CCSD(T)": 11.37}, {"member": "e⁻ + SbH2Me → SbHMe⁺ + H + 2 e⁻ (X = Me)", "ωB97M-V": 10.77, "PBE0-D3(BJ)": 10.77, "r²SCAN-D4": 10.9, "B2GP-PLYP-D3(BJ)": 10.7, "CCSD(T)": 10.78}, {"member": "e⁻ + SbH2Et → SbHEt⁺ + H + 2 e⁻ (X = Et)", "ωB97M-V": 10.51, "PBE0-D3(BJ)": 10.43, "r²SCAN-D4": 10.51, "B2GP-PLYP-D3(BJ)": 10.45, "CCSD(T)": 10.54}, {"member": "e⁻ + SbH2(iPr) → SbH(iPr)⁺ (rearranged) + H + 2 e⁻ (X = iPr, isopropyl)", "note": "SbH(iPr)⁺ has 1 new Sb–C contact at a bonding distance (2.47 Å). So this value isn't comparable with an intact ion's.", "ωB97M-V": 10.38, "PBE0-D3(BJ)": 10.29, "r²SCAN-D4": 10.37, "B2GP-PLYP-D3(BJ)": 10.31, "CCSD(T)": 10.43}, {"member": "e⁻ + SbH2(tBu) → SbH(tBu)⁺ (rearranged) + H + 2 e⁻ (X = tBu, tert-butyl)", "note": "SbH(tBu)⁺ has 1 new Sb–C contact at a bonding distance (2.46 Å). So this value isn't comparable with an intact ion's.", "ωB97M-V": 10.33, "PBE0-D3(BJ)": 10.21, "r²SCAN-D4": 10.3, "B2GP-PLYP-D3(BJ)": 10.26, "CCSD(T)": 10.38}, {"member": "e⁻ + SbH2(vinyl) → SbH(vinyl)⁺ + H + 2 e⁻ (X = vinyl, vinyl)", "ωB97M-V": 10.49, "PBE0-D3(BJ)": 10.43, "r²SCAN-D4": 10.52, "B2GP-PLYP-D3(BJ)": 10.35, "CCSD(T)": 10.5}, {"member": "e⁻ + SbH2Ph → SbHPh⁺ + H + 2 e⁻ (X = Ph)", "ωB97M-V": 10.15, "PBE0-D3(BJ)": 10.02, "r²SCAN-D4": 10.07, "B2GP-PLYP-D3(BJ)": 9.95, "CCSD(T)": 10.13}, {"member": "e⁻ + SbH2(SiH3) → SbH(SiH3)⁺ (rearranged) + H + 2 e⁻ (X = SiH3, silyl)", "note": "SbH(SiH3)⁺ has 1 new Sb–H contact at a bonding distance (1.91 Å). So this value isn't comparable with an intact ion's.", "ωB97M-V": 10.86, "PBE0-D3(BJ)": 10.8, "r²SCAN-D4": 10.88, "B2GP-PLYP-D3(BJ)": 10.79, "CCSD(T)": 10.89}, {"member": "e⁻ + SbH2(SiMe3) → SbH(SiMe3)⁺ (rearranged) + H + 2 e⁻ (X = SiMe3, trimethylsilyl)", "note": "SbH(SiMe3)⁺ has 1 new Sb–C contact at a bonding distance (2.33 Å). So this value isn't comparable with an intact ion's.", "ωB97M-V": 10.3, "PBE0-D3(BJ)": 10.18, "r²SCAN-D4": 10.25, "B2GP-PLYP-D3(BJ)": 10.24, "CCSD(T)": 10.4}, {"member": "e⁻ + SbH2F → SbHF⁺ + H + 2 e⁻ (X = F)", "ωB97M-V": 11.38, "PBE0-D3(BJ)": 11.38, "r²SCAN-D4": 11.47, "B2GP-PLYP-D3(BJ)": 11.29, "CCSD(T)": 11.36}, {"member": "e⁻ + SbH2Cl → SbHCl⁺ + H + 2 e⁻ (X = Cl)", "ωB97M-V": 11.14, "PBE0-D3(BJ)": 11.11, "r²SCAN-D4": 11.19, "B2GP-PLYP-D3(BJ)": 11.04, "CCSD(T)": 11.12}, {"member": "e⁻ + SbH2Br → SbHBr⁺ + H + 2 e⁻ (X = Br)", "ωB97M-V": 11.0, "PBE0-D3(BJ)": 10.94, "r²SCAN-D4": 11.01, "B2GP-PLYP-D3(BJ)": 10.87, "CCSD(T)": 10.96}, {"member": "e⁻ + SbH2I → SbHI⁺ + H + 2 e⁻ (X = I)", "ωB97M-V": 10.81, "PBE0-D3(BJ)": 10.7, "r²SCAN-D4": 10.76, "B2GP-PLYP-D3(BJ)": 10.61, "CCSD(T)": 10.7}, {"member": "e⁻ + SbH2(NCO) → SbH(NCO)⁺ + H + 2 e⁻ (X = NCO, isocyanato)", "ωB97M-V": 10.95, "PBE0-D3(BJ)": 10.9, "r²SCAN-D4": 10.95, "B2GP-PLYP-D3(BJ)": 10.84, "CCSD(T)": 10.94}, {"member": "e⁻ + SbH2(NH2) → SbH(NH2)⁺ + H + 2 e⁻ (X = NH2, amido)", "ωB97M-V": 9.93, "PBE0-D3(BJ)": 9.88, "r²SCAN-D4": 9.93, "B2GP-PLYP-D3(BJ)": 9.78, "CCSD(T)": 9.89}, {"member": "e⁻ + SbH2(NHMe) → SbH(NHMe)⁺ + H + 2 e⁻ (X = NHMe, methylamido)", "ωB97M-V": 9.66, "PBE0-D3(BJ)": 9.57, "r²SCAN-D4": 9.58, "B2GP-PLYP-D3(BJ)": 9.46, "CCSD(T)": 9.57}, {"member": "e⁻ + SbH2(NHtBu) → SbH(NHtBu)⁺ + H + 2 e⁻ (X = NHtBu, tert-butylamido)", "ωB97M-V": 9.38, "PBE0-D3(BJ)": 9.26, "r²SCAN-D4": 9.26, "B2GP-PLYP-D3(BJ)": 9.16, "CCSD(T)": 9.3}, {"member": "e⁻ + SbH2(NMe2) → SbH(NMe2)⁺ + H + 2 e⁻ (X = NMe2, dimethylamido)", "ωB97M-V": 9.44, "PBE0-D3(BJ)": 9.32, "r²SCAN-D4": 9.31, "B2GP-PLYP-D3(BJ)": 9.19, "CCSD(T)": 9.3}, {"member": "e⁻ + SbH2(NEtMe) → SbH(NEtMe)⁺ + H + 2 e⁻ (X = NEtMe, ethylmethylamido)", "ωB97M-V": 9.31, "PBE0-D3(BJ)": 9.18, "r²SCAN-D4": 9.17, "B2GP-PLYP-D3(BJ)": 9.07, "CCSD(T)": 9.2}, {"member": "e⁻ + SbH2(NEt2) → SbH(NEt2)⁺ + H + 2 e⁻ (X = NEt2, diethylamido)", "ωB97M-V": 9.23, "PBE0-D3(BJ)": 9.09, "r²SCAN-D4": 9.08, "B2GP-PLYP-D3(BJ)": 8.97, "CCSD(T)": 9.11}, {"member": "e⁻ + SbH2(NiPr2) → SbH(NiPr2)⁺ + H + 2 e⁻ (X = NiPr2, diisopropylamido)", "ωB97M-V": 9.11, "PBE0-D3(BJ)": 8.96, "r²SCAN-D4": 8.95, "B2GP-PLYP-D3(BJ)": 8.83, "CCSD(T)": 8.98}, {"member": "e⁻ + SbH2(OMe) → SbH(OMe)⁺ + H + 2 e⁻ (X = OMe, methoxo)", "ωB97M-V": 10.44, "PBE0-D3(BJ)": 10.39, "r²SCAN-D4": 10.43, "B2GP-PLYP-D3(BJ)": 10.28, "CCSD(T)": 10.4}, {"member": "e⁻ + SbH2(OEt) → SbH(OEt)⁺ + H + 2 e⁻ (X = OEt, ethoxo)", "ωB97M-V": 10.35, "PBE0-D3(BJ)": 10.29, "r²SCAN-D4": 10.32, "B2GP-PLYP-D3(BJ)": 10.18, "CCSD(T)": 10.3}, {"member": "e⁻ + SbH2(OtBu) → SbH(OtBu)⁺ + H + 2 e⁻ (X = OtBu, tert-butoxo)", "ωB97M-V": 10.11, "PBE0-D3(BJ)": 10.04, "r²SCAN-D4": 10.06, "B2GP-PLYP-D3(BJ)": 9.94, "CCSD(T)": 10.07}, {"member": "e⁻ + SbH2(OSiMe3) → SbH(OSiMe3)⁺ + H + 2 e⁻ (X = OSiMe3, trimethylsiloxo)", "ωB97M-V": 10.23, "PBE0-D3(BJ)": 10.14, "r²SCAN-D4": 10.18, "B2GP-PLYP-D3(BJ)": 10.08, "CCSD(T)": 10.22}, {"member": "e⁻ + SbH2(SH) → SbH(SH)⁺ + H + 2 e⁻ (X = SH, sulfanyl)", "ωB97M-V": 10.45, "PBE0-D3(BJ)": 10.38, "r²SCAN-D4": 10.43, "B2GP-PLYP-D3(BJ)": 10.3, "CCSD(T)": 10.4}, {"member": "e⁻ + SbH2(SMe) → SbH(SMe)⁺ + H + 2 e⁻ (X = SMe, methanethiolato)", "ωB97M-V": 10.1, "PBE0-D3(BJ)": 9.99, "r²SCAN-D4": 10.01, "B2GP-PLYP-D3(BJ)": 9.92, "CCSD(T)": 10.04}], "agreement": {"margin": 0.05, "all methods": {"on_each_member's_sign": {"agree": 27, "disagree": 0}, "on_each_pair's_order": {"agree": 320, "disagree": 2, "too_close_to_tell": 29}}, "PBE0-D3(BJ) against ωB97M-V": {"on_each_member's_sign": {"agree": 27, "disagree": 0}, "on_each_pair's_order": {"agree": 331, "disagree": 0, "too_close_to_tell": 20}, "mean_difference": -0.0785, "mean_absolute_difference_as_percent_of_the_mean_size": 0.8, "mean_absolute_difference_in_changes_between_members_as_percent_of_their_mean_size": 7.1}, "r²SCAN-D4 against ωB97M-V": {"on_each_member's_sign": {"agree": 27, "disagree": 0}, "on_each_pair's_order": {"agree": 332, "disagree": 0, "too_close_to_tell": 19}, "mean_difference": -0.027, "mean_absolute_difference_as_percent_of_the_mean_size": 0.6, "mean_absolute_difference_in_changes_between_members_as_percent_of_their_mean_size": 12.5}, "B2GP-PLYP-D3(BJ) against ωB97M-V": {"on_each_member's_sign": {"agree": 27, "disagree": 0}, "on_each_pair's_order": {"agree": 327, "disagree": 0, "too_close_to_tell": 24}, "mean_difference": -0.15, "mean_absolute_difference_as_percent_of_the_mean_size": 1.5, "mean_absolute_difference_in_changes_between_members_as_percent_of_their_mean_size": 10.4}, "CCSD(T) against ωB97M-V": {"on_each_member's_sign": {"agree": 27, "disagree": 0}, "on_each_pair's_order": {"agree": 326, "disagree": 0, "too_close_to_tell": 25}, "mean_difference": -0.0348, "mean_absolute_difference_as_percent_of_the_mean_size": 0.5, "mean_absolute_difference_in_changes_between_members_as_percent_of_their_mean_size": 9.2}}}, {"quantity": "the threshold at 0 K of dissociative attachment, with the electron on what remains, in eV", "methods_and_checks": ["A threshold is the least energy that an electron has to bring for the parts at rest, with no barrier or resonance calculated, and a negative one means that the step gives out energy. Single points in PySCF, in a triple-zeta basis with diffuse functions (quadruple zeta for CCSD(T)), on ωB97X-D3(BJ) structures, with a shared spin–orbit shift and, unless the value is vertical, zero-point energy. A member may never have been made. Each ion has the lowest form that any start reached. Other isomers weren't searched for, and may lie lower. Thresholds of attachment aren't checked against measurements."], "members": [{"member": "e⁻ + SbH3 → SbH2⁻ + H (X = H)", "ωB97M-V": 1.46, "PBE0-D3(BJ)": 1.41, "r²SCAN-D4": 1.45, "B2GP-PLYP-D3(BJ)": 1.46, "CCSD(T)": 1.44}, {"member": "e⁻ + SbH2Me → SbHMe⁻ + H (X = Me)", "ωB97M-V": 1.72, "PBE0-D3(BJ)": 1.69, "r²SCAN-D4": 1.73, "B2GP-PLYP-D3(BJ)": 1.71, "CCSD(T)": 1.69}, {"member": "e⁻ + SbH2Et → SbHEt⁻ + H (X = Et)", "ωB97M-V": 1.67, "PBE0-D3(BJ)": 1.64, "r²SCAN-D4": 1.66, "B2GP-PLYP-D3(BJ)": 1.65, "CCSD(T)": 1.63}, {"member": "e⁻ + SbH2(iPr) → SbH(iPr)⁻ + H (X = iPr, isopropyl)", "ωB97M-V": 1.61, "PBE0-D3(BJ)": 1.58, "r²SCAN-D4": 1.6, "B2GP-PLYP-D3(BJ)": 1.58, "CCSD(T)": 1.57}, {"member": "e⁻ + SbH2(tBu) → SbH(tBu)⁻ + H (X = tBu, tert-butyl)", "ωB97M-V": 1.58, "PBE0-D3(BJ)": 1.56, "r²SCAN-D4": 1.58, "B2GP-PLYP-D3(BJ)": 1.57, "CCSD(T)": 1.53}, {"member": "e⁻ + SbH2(vinyl) → SbH(vinyl)⁻ + H (X = vinyl, vinyl)", "ωB97M-V": 1.43, "PBE0-D3(BJ)": 1.34, "r²SCAN-D4": 1.33, "B2GP-PLYP-D3(BJ)": 1.38, "CCSD(T)": 1.39}, {"member": "e⁻ + SbH2Ph → SbHPh⁻ + H (X = Ph)", "ωB97M-V": 1.29, "PBE0-D3(BJ)": 1.2, "r²SCAN-D4": 1.18, "B2GP-PLYP-D3(BJ)": 1.23, "CCSD(T)": 1.24}, {"member": "e⁻ + SbH2(SiH3) → SbH(SiH3)⁻ + H (X = SiH3, silyl)", "ωB97M-V": 1.04, "PBE0-D3(BJ)": 0.99, "r²SCAN-D4": 1.01, "B2GP-PLYP-D3(BJ)": 1.03, "CCSD(T)": 1.02}, {"member": "e⁻ + SbH2(SiMe3) → SbH(SiMe3)⁻ + H (X = SiMe3, trimethylsilyl)", "ωB97M-V": 1.23, "PBE0-D3(BJ)": 1.21, "r²SCAN-D4": 1.22, "B2GP-PLYP-D3(BJ)": 1.2, "CCSD(T)": 1.16}, {"member": "e⁻ + SbH2F → SbHF⁻ + H (X = F)", "ωB97M-V": 1.33, "PBE0-D3(BJ)": 1.3, "r²SCAN-D4": 1.37, "B2GP-PLYP-D3(BJ)": 1.33, "CCSD(T)": 1.35}, {"member": "e⁻ + SbH2Cl → SbHCl⁻ + H (X = Cl)", "ωB97M-V": 1.03, "PBE0-D3(BJ)": 1.02, "r²SCAN-D4": 1.08, "B2GP-PLYP-D3(BJ)": 1.03, "CCSD(T)": 1.04}, {"member": "e⁻ + SbH2Br → SbHBr⁻ + H (X = Br)", "ωB97M-V": 0.95, "PBE0-D3(BJ)": 0.95, "r²SCAN-D4": 1.0, "B2GP-PLYP-D3(BJ)": 0.95, "CCSD(T)": 0.96}, {"member": "e⁻ + SbH2I → SbHI⁻ + H (X = I)", "ωB97M-V": 0.84, "PBE0-D3(BJ)": 0.84, "r²SCAN-D4": 0.89, "B2GP-PLYP-D3(BJ)": 0.85, "CCSD(T)": 0.85}, {"member": "e⁻ + SbH2(NCO) → SbH(NCO)⁻ + H (X = NCO, isocyanato)", "ωB97M-V": 0.89, "PBE0-D3(BJ)": 0.89, "r²SCAN-D4": 0.96, "B2GP-PLYP-D3(BJ)": 0.88, "CCSD(T)": 0.87}, {"member": "e⁻ + SbH2(NH2) → SbH(NH2)⁻ + H (X = NH2, amido)", "ωB97M-V": 1.64, "PBE0-D3(BJ)": 1.61, "r²SCAN-D4": 1.65, "B2GP-PLYP-D3(BJ)": 1.63, "CCSD(T)": 1.62}, {"member": "e⁻ + SbH2(NHMe) → SbH(NHMe)⁻ + H (X = NHMe, methylamido)", "ωB97M-V": 1.59, "PBE0-D3(BJ)": 1.55, "r²SCAN-D4": 1.59, "B2GP-PLYP-D3(BJ)": 1.58, "CCSD(T)": 1.57}, {"member": "e⁻ + SbH2(NHtBu) → SbH(NHtBu)⁻ + H (X = NHtBu, tert-butylamido)", "ωB97M-V": 1.52, "PBE0-D3(BJ)": 1.49, "r²SCAN-D4": 1.52, "B2GP-PLYP-D3(BJ)": 1.52, "CCSD(T)": 1.5}, {"member": "e⁻ + SbH2(NMe2) → SbH(NMe2)⁻ + H (X = NMe2, dimethylamido)", "ωB97M-V": 1.49, "PBE0-D3(BJ)": 1.46, "r²SCAN-D4": 1.49, "B2GP-PLYP-D3(BJ)": 1.49, "CCSD(T)": 1.47}, {"member": "e⁻ + SbH2(NEtMe) → SbH(NEtMe)⁻ + H (X = NEtMe, ethylmethylamido)", "ωB97M-V": 1.47, "PBE0-D3(BJ)": 1.44, "r²SCAN-D4": 1.47, "B2GP-PLYP-D3(BJ)": 1.47, "CCSD(T)": 1.45}, {"member": "e⁻ + SbH2(NEt2) → SbH(NEt2)⁻ + H (X = NEt2, diethylamido)", "ωB97M-V": 1.49, "PBE0-D3(BJ)": 1.47, "r²SCAN-D4": 1.49, "B2GP-PLYP-D3(BJ)": 1.49, "CCSD(T)": 1.46}, {"member": "e⁻ + SbH2(NiPr2) → SbH(NiPr2)⁻ + H (X = NiPr2, diisopropylamido)", "ωB97M-V": 1.46, "PBE0-D3(BJ)": 1.44, "r²SCAN-D4": 1.46, "B2GP-PLYP-D3(BJ)": 1.47, "CCSD(T)": 1.43}, {"member": "e⁻ + SbH2(OMe) → SbH(OMe)⁻ + H (X = OMe, methoxo)", "ωB97M-V": 1.49, "PBE0-D3(BJ)": 1.46, "r²SCAN-D4": 1.5, "B2GP-PLYP-D3(BJ)": 1.5, "CCSD(T)": 1.5}, {"member": "e⁻ + SbH2(OEt) → SbH(OEt)⁻ + H (X = OEt, ethoxo)", "ωB97M-V": 1.48, "PBE0-D3(BJ)": 1.45, "r²SCAN-D4": 1.5, "B2GP-PLYP-D3(BJ)": 1.48, "CCSD(T)": 1.48}, {"member": "e⁻ + SbH2(OtBu) → SbH(OtBu)⁻ + H (X = OtBu, tert-butoxo)", "ωB97M-V": 1.43, "PBE0-D3(BJ)": 1.4, "r²SCAN-D4": 1.44, "B2GP-PLYP-D3(BJ)": 1.44, "CCSD(T)": 1.43}, {"member": "e⁻ + SbH2(OSiMe3) → SbH(OSiMe3)⁻ + H (X = OSiMe3, trimethylsiloxo)", "ωB97M-V": 1.33, "PBE0-D3(BJ)": 1.33, "r²SCAN-D4": 1.36, "B2GP-PLYP-D3(BJ)": 1.34, "CCSD(T)": 1.32}, {"member": "e⁻ + SbH2(SH) → SbH(SH)⁻ + H (X = SH, sulfanyl)", "ωB97M-V": 1.14, "PBE0-D3(BJ)": 1.12, "r²SCAN-D4": 1.16, "B2GP-PLYP-D3(BJ)": 1.13, "CCSD(T)": 1.13}, {"member": "e⁻ + SbH2(SMe) → SbH(SMe)⁻ + H (X = SMe, methanethiolato)", "ωB97M-V": 1.16, "PBE0-D3(BJ)": 1.12, "r²SCAN-D4": 1.15, "B2GP-PLYP-D3(BJ)": 1.13, "CCSD(T)": 1.13}], "agreement": {"margin": 0.05, "all methods": {"on_each_member's_sign": {"agree": 27, "disagree": 0}, "on_each_pair's_order": {"agree": 286, "disagree": 0, "too_close_to_tell": 65}}, "PBE0-D3(BJ) against ωB97M-V": {"on_each_member's_sign": {"agree": 27, "disagree": 0}, "on_each_pair's_order": {"agree": 297, "disagree": 0, "too_close_to_tell": 54}, "mean_difference": -0.0296, "mean_absolute_difference_as_percent_of_the_mean_size": 2.2, "mean_absolute_difference_in_changes_between_members_as_percent_of_their_mean_size": 8.1}, "r²SCAN-D4 against ωB97M-V": {"on_each_member's_sign": {"agree": 27, "disagree": 0}, "on_each_pair's_order": {"agree": 293, "disagree": 0, "too_close_to_tell": 58}, "mean_difference": 0.00296, "mean_absolute_difference_as_percent_of_the_mean_size": 1.8, "mean_absolute_difference_in_changes_between_members_as_percent_of_their_mean_size": 14.1}, "B2GP-PLYP-D3(BJ) against ωB97M-V": {"on_each_member's_sign": {"agree": 27, "disagree": 0}, "on_each_pair's_order": {"agree": 296, "disagree": 0, "too_close_to_tell": 55}, "mean_difference": -0.00889, "mean_absolute_difference_as_percent_of_the_mean_size": 0.9, "mean_absolute_difference_in_changes_between_members_as_percent_of_their_mean_size": 6.7}, "CCSD(T) against ωB97M-V": {"on_each_member's_sign": {"agree": 27, "disagree": 0}, "on_each_pair's_order": {"agree": 295, "disagree": 0, "too_close_to_tell": 56}, "mean_difference": -0.0196, "mean_absolute_difference_as_percent_of_the_mean_size": 1.8, "mean_absolute_difference_in_changes_between_members_as_percent_of_their_mean_size": 8.8}}}]}